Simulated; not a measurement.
{"formula": "BiCuP2Se6", "space_group": "R-3", "property": "point defect", "of": {"defect": "Se vacancy", "site_is_one_of": [["Se", "18f", 0.0059, 0.3544, 0.3723], ["Se", "18f", 0.0093, 0.6245, 0.1272]]}, "method": {"name": "r²SCAN+rVV10 supercell at one k-point, searched from several starting structures in PBEsol, corrected for its size, and set against HSE06's band edges", "program": "VASP 6.6.1, with our DFT code for the band edges and the permittivity, and pydefect 0.10.1 for the correction", "known_error": "Seven anion vacancies' levels were 0.6 eV from measured ones on average; formation energies were 0.5 eV off for Schottky and Frenkel pairs, nearly all in halides, and a like calculation of neutral oxygen vacancies was 0.8 eV off."}, "notes": ["Charges from +4 to −2 were calculated, in a supercell of 60 atoms whose images lie 11.4 Å apart. There, at one mean-value k-point, away from Γ, VASP relaxed 21 defect structures with PBEsol, and then, with r²SCAN+rVV10, the best at each charge that the defect held. A relaxation stops, often at its first step in the second functional, once it is predicted to gain under 4 meV more in the first or 8 meV in the second, and that gain is counted. One that runs out of steps may have up to 50 meV left. The size correction (after Kumagai and Oba) uses a static permittivity of 7.1 to 19.1 by axis.", "Only the nearest neighbours are listed, so longer bonds may be left out.", "The remaining notes are on the crystal's structure and ground state.", "r²SCAN+rVV10 puts Cu's and Ag's filled d levels too high, so such a compound's gap is typically 0.6 to 1.1 eV too narrow, and can close.", "With spin–orbit coupling a gap in r²SCAN+rVV10 is usually too narrow, so it needn't be nearer the real one than the gap without."], "caution": "Some of these results are doubtful; see the notes after them.", "values": {"stable_charges": null, "transition_levels": null, "formation_energy_with_fermi_level_at_valence_band_top_eV": null, "formation_energy_with_fermi_level_in_mid_gap_eV": null}, "structure": {"cell": {"a": 6.569, "c": 40.469}, "sites": [["Bi", "6c", 0, 0, 0.0909], ["Cu", "6c", 0, 0, 0.3837], ["P", "6c", 0, 0, 0.2205], ["P", "6c", 0, 0, 0.2765], ["Se", "18f", 0.0059, 0.3544, 0.3723], ["Se", "18f", 0.0093, 0.6245, 0.1272]], "relaxed_in": "r²SCAN+rVV10", "starting_structure": "a calculated one from the Open Quantum Materials Database"}, "ground_state": {"method": "r²SCAN+rVV10", "program": "our DFT code", "energy_above_hull_meV_per_atom": 5, "magnetic_order": "none"}, "notes_on_the_results": {"notes": ["The perfect crystal gains by a distortion that a defect or a carrier set off in another calculation, so it is probably unstable at 0 K, and these numbers are for the undistorted form.", "The band edges are HSE06's, by our DFT code, 1.9 eV apart. Aligned by the mean electrostatic potential, HSE06's valence-band top lies 0.27 eV below r²SCAN+rVV10's, and its conduction-band bottom 0.22 eV above r²SCAN+rVV10's, whose gap is 1.44 eV with the supercell's settings. These values leave out spin–orbit coupling, which narrows the ground state's gap by 0.24 eV. Unless it is said below, a deep level stays put while those edges move, so its depth changes by that edge's shift.", "The defect's levels aren't settled, since at a charge of +4, +3, +2 and −2 the whole cell rearranged. Started from the same rearrangement, the perfect supercell gains nothing that matters in PBEsol, so the rearrangement is the defect's own, and reaches too far for this cell.", "The study goes on without counting those runs of the defect, so none of the numbers below is settled. That leaves no calculated state at a charge of +4 and +3, though one there may be stable. It may lie far lower, so any formation energy below may be far too high, and any charge beyond those that were calculated is a guess. As the Fermi level rises through the gap, the defect's charge goes from +1 to 0, then −2. (+1/0) lies 0.21 eV above the valence-band top and 1.73 eV below the conduction-band bottom. (0/−2) lies 1.69 eV above the valence-band top and 0.24 eV below the conduction-band bottom. It takes more than one electron at once, but there the charge −1 lies 0.07 eV higher, so near that a negative U isn't shown. At a charge of +1 the hole has a wide orbital made of the band's own states, so that hole's energy is counted from the valence-band top, and moves with it from r²SCAN to HSE06.", "At a charge of +1, with one unpaired electron and 33% of the atoms' spin on one Cu, one Cu atom nearby moves 2.1 Å, and then has 4 Se at 2.42 to 2.52 Å, while 2 other Cu atoms move 1.3 to 1.5 Å. At a charge of 0, one Cu atom nearby moves 1.4 Å away from the site, and then has 4 Se at 2.42 to 2.53 Å, while one other Cu atom moves 0.8 Å. At a charge of −2, one Cu atom nearby moves 1.4 Å away from the site, and then has 4 Se at 2.44 to 2.51 Å, while one other Cu atom moves 0.8 Å away from the site, and one Bi and one P have formed a bond of 2.88 Å.", "Formation energy, not settled: 0.78 eV with the Fermi level in mid-gap (0.57 eV at the valence-band top and 0.29 eV at the conduction-band bottom), under the conditions of growth that favour the defect most, with a chemical potential, counted from the element at 0 K, of −0.05 eV for Se, in equilibrium with solid PSe from the Materials Project, solid Cu₃PSe₄ from the Materials Project and solid CuP₂Se from OQMD. These energies put the crystal 5 meV per atom above its competing phases of other formulas, which is within the functional's error, so it is taken as level with them, which narrows the chemical potentials' range or fixes them.", "At a charge of −2 the defect can capture a hole from the valence-band top, which frees 1.62 eV. Its luminescence isn't settled, since its levels aren't, so these numbers are only for information. The atoms then move, by 17.1 amu^½ Å in mass-weighted distance, and give 0.60 eV to phonons, so the emission peaks at 1.02 eV. Of that relaxation, 0.07 eV is the correction for the cell's size, mostly for the ions' polarisation beyond it. The motion and its forces are only those within the cell. By the forces that set off that motion, the phonons' mean energy is 14 meV, and so the Huang–Rhys factor is 44. That makes the band 0.21 eV wide at half its height in the cold, and 0.42 eV at 300 K. The two states' parabolas cross 0.43 eV up, which is the classical barrier to capture without light. Any error in HSE06's gap passes into these energies. This capture is at the level (−1/−2), 1.62 eV above the valence-band top and 0.31 eV below the conduction-band bottom. That isn't among the levels above, since the state at a charge of −1 misses being stable by 0.07 eV where it comes nearest. In that state, with one unpaired electron and 60% of the atoms' spin on one Bi, one Cu atom nearby moves 1.2 Å away from the site, and then has 4 Se at 2.40 to 2.54 Å, while one other Cu atom moves 0.7 Å.", "At a charge of +4, +3, +2 and −2 at least one starting structure didn't settle, or rearranged the whole cell, and is left out. It didn't settle on every site, so a lower one may have been missed. That near the conduction-band bottom, and at so high a charge, (0/−2) may not lie in the gap at all, given the error of the correction for the cell's size. Not every starting structure settled in the search for a distortion that traps an electron at a charge of +2, so a lower state at a charge of +1 may have been missed.", "These further numbers aren't settled. States at a charge of +4, +3, +2 and −2 aren't counted, since the whole cell rearranged. If they are counted, then by r²SCAN+rVV10's own states, at +4, +3, +2, +1, 0, −1 and −2, (+3/0) lies 0.27 eV above the valence-band top, (0/−2) lies 0.26 eV below the conduction-band bottom, the uncounted state at a charge of +4 misses being stable by 0.07 eV and the uncounted state at a charge of +2 misses being stable by 0.32 eV. A carrier in a wide orbital is counted from its band edge there, and moves with it from r²SCAN to HSE06. The energy of so spread a hole depends on the cell. At its one k-point, the perfect crystal's highest filled level lies 0.08 eV below the valence-band top.", "The remaining notes are on the crystal's structure and ground state.", "The ground state's band edges weren't searched for again with spin–orbit coupling, so its gap with that may be too wide."]}, "run_times": {"this_property": ["Our DFT code, r²SCAN single point (20 atoms, 25 k-points): 14 s on 4 vCPUs (AMD EPYC).", "Our DFT code, r²SCAN single point (20 atoms, 98 k-points): 10 s on 16 vCPUs (AMD EPYC).", "Our DFT code, r²SCAN single point with band energies, 3 runs (20 atoms, 25 k-points): from 8 s (bands at 19 k-points) to 14 s (bands at 26 k-points) on 16 vCPUs (AMD EPYC), summing to 32 s.", "Our DFT code, HSE06 single point with band energies (20 atoms, 32 k-points, bands at 3 k-points): 5.1 min on 16 vCPUs (AMD EPYC).", "Our DFT code, r²SCAN single point with band energies (20 atoms, 49 k-points, bands at 4 k-points): 19 s on 4 vCPUs (AMD EPYC).", "Our DFT code, r²SCAN DFPT Γ-point phonons, permittivity and Born charges with their ground state (20 atoms, 32 k-points, 108-point k-mesh for the density and further k-points of its own for the field's response): 4.3 min on 16 vCPUs (AMD EPYC).", "pydefect, finite-size charge corrections, 28 runs: 2 to 3 s each on 4 vCPUs (AMD EPYC), summing to 60 s.", "Its runs, timed or not, include those on the perfect crystal, and any on an element, but not those behind its hull of competing phases."]}}